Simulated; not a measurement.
{"formula": "C14H15BrN2O", "space_group": "P2_1", "property": "band gap", "method": {"name": "HSE06, without phonons or spin–orbit coupling, but for the values that name the coupling", "program": "dft", "known_error": "In our tests on crystals of molecules or rare-gas atoms, HSE06's gap was 2 to 4.6 eV narrower than our G₀W₀'s and 3.8 narrower than one measured band gap, though 0.3 above one edge of absorption."}, "notes": ["HSE06's band edges were sought on its k-mesh, at points where the ground state's bands lie at or near their edges, and where its own levels pointed to a narrower gap. So a place that symmetry doesn't fix is usually taken from those bands, and is only rough.", "Coordinates of k are in the reciprocal axes of the conventional cell."], "values": {"band_gap_eV": 5.04, "gap_type": "indirect, but nearly direct", "valence_top_at": "near k = (0.48, 0.42, −0.48)", "conduction_bottom_at": "zone-boundary point k = (0, 0.5, 0)", "least_direct_gap_eV": 5.05, "least_direct_gap_at": "near k = (0.48, 0.42, −0.48)", "band_gap_with_spin_orbit_eV": 5.04}, "structure": {"cell": {"a": 9.146, "b": 5.888, "c": 12.115, "beta": 98.83}, "sites": [["C", "2a", 0.0377, 0, 0.1794], ["C", "2a", 0.0544, 0.2575, 0.6601], ["C", "2a", 0.0744, 0.3435, 0.7835], ["C", "2a", 0.0737, 0.2115, 0.2291], ["C", "2a", 0.0879, 0.8023, 0.4184], ["C", "2a", 0.1096, 0.9338, 0.0908], ["C", "2a", 0.1763, 0.3532, 0.1906], ["C", "2a", 0.2146, 0.0717, 0.0525], ["C", "2a", 0.2243, 0.4454, 0.7586], ["C", "2a", 0.2453, 0.2816, 0.1023], ["C", "2a", 0.2583, 0.6823, 0.7847], ["C", "2a", 0.295, 0.2985, 0.5819], ["C", "2a", 0.4241, 0.4563, 0.5884], ["C", "2a", 0.448, 0.9196, 0.3456], ["H", "2a", 0.0219, 0.2683, 0.299], ["H", "2a", 0.0849, 0.0789, 0.6563], ["H", "2a", 0.0831, 0.7712, 0.0503], ["H", "2a", 0.095, 0.2036, 0.8425], ["H", "2a", 0.1067, 0.6401, 0.5633], ["H", "2a", 0.1282, 0.9735, 0.4056], ["H", "2a", 0.1733, 0.6824, 0.4003], ["H", "2a", 0.2022, 0.5177, 0.2287], ["H", "2a", 0.2448, 0.2662, 0.4954], ["H", "2a", 0.2695, 0.016, 0.984], ["H", "2a", 0.3171, 0.3388, 0.7958], ["H", "2a", 0.3292, 0.135, 0.6215], ["H", "2a", 0.3578, 0.0406, 0.3385], ["H", "2a", 0.4075, 0.6126, 0.5401], ["H", "2a", 0.4304, 0.7668, 0.2949], ["O", "2a", 0.0632, 0.7845, 0.5303], ["N", "2a", 0.1798, 0.4043, 0.6373], ["N", "2a", 0.2794, 0.8737, 0.8005], ["Br", "2a", 0.3824, 0.4786, 0.0475]], "relaxed_in": "r²SCAN+rVV10", "starting_structure": "a measured one from the Crystallography Open Database"}, "ground_state": {"method": "r²SCAN+rVV10", "program": "dft", "energy_above_hull_meV_per_atom": 293, "band_gap_eV": 4.01, "magnetic_order": "none"}, "notes_on_the_results": {"notes": ["Spin–orbit coupling doesn't change the gap in r²SCAN on this structure, and so is taken not to change HSE06's.", "The remaining notes are on the crystal's structure and ground state.", "Its volume ends 5% smaller than in the measured structure from which it began. The calculation leaves out thermal and zero-point expansion."]}, "run_times": {"this_property": ["HSE06 single point with band energies (66 atoms, 8 k-points, bands at 6 k-points): 28 s on 16 vCPUs (AMD EPYC).", "r²SCAN single point, 2 runs (66 atoms): 13 s (18 k-points) and 35 s (60 k-points) on 16 vCPUs.", "r²SCAN single point with band energies, 3 runs (66 atoms, 18 k-points): from 15 s (bands at 44 k-points) to 36 s (bands at 38 k-points) on 16 vCPUs, summing to 67 s.", "r²SCAN+SOC single point with band energies (66 atoms, 18 k-points, with a search for the band edges over many further k-points): 5.8 min on 16 vCPUs (Intel Xeon).", "Together these used 2.2 vCPU-hours.", "Of these, the runs added for a study of the band edges with spin–orbit coupling (methods run: r²SCAN, r²SCAN+SOC) used 2.1 vCPU-hours.", "A calculation may also rest on runs that weren't added for it."]}}